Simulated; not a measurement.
{"material": "amorphous Zr₀.₉Y₀.₁O₁.₉₅ on AlGaAs₂", "family": "amorphous insulators on silicon, germanium and other cubic channels", "design": {"channel": "AlGaAs2", "host": "Zr", "guest": "Y", "share": 0.1, "nitrogen": 0}, "what": "one periodic stack of amorphous Zr₀.₉Y₀.₁O₁.₉₅ and AlGaAs₂(001), with two interfaces", "formula": "Al24Ga24Y4Zr38As40O94", "method": "A stack is periodic, with two abrupt interfaces on AlGaAs₂(001), and has no native oxide, interlayer, hydrogen or fixed charge. Both of the channel's faces end in Al and Ga. The insulator has just enough extra anions to take the electrons of the faces' cut bonds. The channel is an unstrained, ordered cell of eight atoms, and not a random alloy. The insulator was melted and quenched between the faces by the learned potential PET-MAD, with every mass set to 25 u, under restraints that keep the channel whole, its back bonds free of anions, the anions apart and the film unpolarised. Then r²SCAN relaxed it for up to about eight steps at one k-point, with the channel's inner planes held, and lined up the two sides by the potentials at their atoms. The insulator's edges are medians over 6 cells of the glass alone, which PET-MAD quenched and r²SCAN relaxed. They are from PBE0 with 1/ε∞ of exact exchange, in one snapshot of PET-MAD's zero-point and 300 K vibrations. The channel's edges are HSE06's at r²SCAN's lattice, with the valence edge raised as spin–orbit coupling raises r²SCAN's. The code is our DFT code, but for the channel's lattice and spin–orbit shift and the glass's ε∞, which are VASP's.", "check_against_measurements": {"summary": "This method failed its check, against internal photoemission from one group on 12 channels and photoemission from seven groups on silicon. Between channels, a change in the insulator's conduction edge over the channel's valence edge was 0.68 eV off (root mean square), where 0.5 was allowed and predicting no change gives 0.70. A change of insulator was 0.69 eV off for electrons, against 0.64, and 0.87 for holes, against 0.92. Without silica, both were about twice as far off as predicting no change. Against internal photoemission, the conduction edges of insulators other than silica lay 0.5 eV too low on silicon, on average, and 0.5 eV too high on germanium. Barriers for holes were 0.7 eV too high on average, and Al₂O₃'s and HfO₂'s on silicon 0.9 to 2.3 eV too high. Nine of the alloy channels weren't compared, SiGe among them. The channel's gap, which the barrier for electrons subtracts, is unchecked, as are the density, the permittivity and the bonds.", "properties": {}}, "caveats": ["The potential feels no long-range field, and it sets where the ions near the interface end up, and so the interface's dipole. Melting eight pairs again in r²SCAN moved their mean barriers by up to 0.7 eV, and the standard errors leave that out.", "A stack has a gap if r²SCAN gives it over 0.3 eV at its one k-point. The others are averaged in, and the mean is unsound if they are the majority.", "By our own rule, a cell is partly crystallised if its cations' strongest Bragg peak is over half a perfect crystal's. Glassy ones have 0.15 to 0.4 of it, and some lie between.", "The hybrid's gaps of these glasses can miss those of real films by about 2 eV either way. Silica's is 9.9 eV against a measured 8.9 (Afanas'ev and Stesmans, 2000)."], "this_stack": {"electron_barrier_ev": 0.636, "hole_barrier_ev": 3.114, "r2scan_gap_at_one_k_point_ev": 2.035}, "mean_of_all_stacks": {"electron_barrier_ev": 0.796, "hole_barrier_ev": 2.954, "percent_with_a_gap": 100.0}, "partly_crystallised": false, "strongest_bragg_peak_of_the_cations": 0.346, "mean_atom_of_the_channel_faces": {"bonds_to_insulator_anions": 2.125, "bonds_to_insulator_cations": 0.062, "bonds_along_the_face": 0.0, "share_with_under_four_bonds": 0.0}, "largest_force_left_ev_angstrom": 0.07, "quench_ps": 13.8, "structure_from_learned_potential": {"lattice_angstrom": [[11.347, 0.0, 0.0], [0.0, 11.347, 0.0], [0.0, 0.0, 30.297]], "sites_fractional": [["Al", 0.9929, 0.9752, 0.4757], ["Ga", 0.2837, 0.2712, 0.4566], ["Al", 0.013, 0.5148, 0.4644], ["Ga", 0.2236, 0.7342, 0.4659], ["Al", 0.5269, 0.0227, 0.4763], ["Ga", 0.7388, 0.2301, 0.4661], ["Al", 0.4868, 0.4952, 0.4636], ["Ga", 0.7722, 0.7782, 0.47], ["As", 0.1241, 0.3735, 0.4196], ["As", 0.3897, 0.1173, 0.4207], ["As", 0.12, 0.8769, 0.4211], ["As", 0.3742, 0.6343, 0.4204], ["As", 0.6312, 0.3778, 0.4218], ["As", 0.8835, 0.1167, 0.4248], ["As", 0.6276, 0.8831, 0.4249], ["As", 0.872, 0.6296, 0.4221], ["Al", 0.998, 0.2459, 0.3751], ["Ga", 0.2517, 0.9999, 0.3753], ["Al", 0.9991, 0.75, 0.3742], ["Ga", 0.2511, 0.5029, 0.3739], ["Al", 0.5047, 0.2521, 0.3742], ["Ga", 0.7528, 0.0012, 0.3756], ["Al", 0.5046, 0.7565, 0.3758], ["Ga", 0.7519, 0.5021, 0.3745], ["As", 0.1246, 0.125, 0.3277], ["As", 0.3754, 0.375, 0.3277], ["As", 0.1246, 0.625, 0.3277], ["As", 0.3754, 0.875, 0.3277], ["As", 0.6246, 0.125, 0.3277], ["As", 0.8754, 0.375, 0.3277], ["As", 0.6246, 0.625, 0.3277], ["As", 0.8754, 0.875, 0.3277], ["Al", 0.0, 0.0, 0.2809], ["Ga", 0.25, 0.25, 0.2809], ["Al", 0.0, 0.5, 0.2809], ["Ga", 0.25, 0.75, 0.2809], ["Al", 0.5, 0.0, 0.2809], ["Ga", 0.75, 0.25, 0.2809], ["Al", 0.5, 0.5, 0.2809], ["Ga", 0.75, 0.75, 0.2809], ["As", 0.1246, 0.375, 0.2341], ["As", 0.3754, 0.125, 0.2341], ["As", 0.1246, 0.875, 0.2341], ["As", 0.3754, 0.625, 0.2341], ["As", 0.6246, 0.375, 0.2341], ["As", 0.8754, 0.125, 0.2341], ["As", 0.6246, 0.875, 0.2341], ["As", 0.8754, 0.625, 0.2341], ["Al", 0.0, 0.25, 0.1873], ["Ga", 0.25, 0.0, 0.1873], ["Al", 0.0, 0.75, 0.1873], ["Ga", 0.25, 0.5, 0.1873], ["Al", 0.5, 0.25, 0.1873], ["Ga", 0.75, 0.0, 0.1873], ["Al", 0.5, 0.75, 0.1873], ["Ga", 0.75, 0.5, 0.1873], ["As", 0.1246, 0.125, 0.1405], ["As", 0.3754, 0.375, 0.1405], ["As", 0.1246, 0.625, 0.1405], ["As", 0.3754, 0.875, 0.1405], ["As", 0.6246, 0.125, 0.1405], ["As", 0.8754, 0.375, 0.1405], ["As", 0.6246, 0.625, 0.1405], ["As", 0.8754, 0.875, 0.1405], ["Al", 0.0047, 0.9958, 0.0938], ["Ga", 0.2582, 0.2429, 0.091], ["Al", 0.0025, 0.5026, 0.0916], ["Ga", 0.2519, 0.7418, 0.0935], ["Al", 0.5028, 0.9974, 0.0929], ["Ga", 0.7525, 0.2482, 0.0924], ["Al", 0.5052, 0.4955, 0.0933], ["Ga", 0.7492, 0.746, 0.0899], ["As", 0.1337, 0.3762, 0.0452], ["As", 0.3946, 0.123, 0.0425], ["As", 0.1203, 0.8644, 0.0466], ["As", 0.398, 0.6383, 0.0496], ["As", 0.6176, 0.36, 0.0434], ["As", 0.885, 0.1217, 0.0469], ["As", 0.615, 0.8687, 0.0436], ["As", 0.8882, 0.6341, 0.0404], ["Al", 0.9974, 0.2575, 0.9994], ["Ga", 0.2682, 0.9753, 0.0068], ["Al", 0.972, 0.8056, 0.9874], ["Ga", 0.2901, 0.4982, 0.0084], ["Al", 0.5352, 0.2056, 0.9803], ["Ga", 0.7531, 0.9932, 0.0045], ["Al", 0.4946, 0.7845, 0.9799], ["Ga", 0.7774, 0.4706, 0.0096], ["O", 0.8367, 0.2699, 0.8727], ["O", 0.1068, 0.3944, 0.8073], ["O", 0.2339, 0.0941, 0.6722], ["O", 0.4786, 0.2043, 0.7599], ["O", 0.7209, 0.7393, 0.5265], ["O", 0.9931, 0.7385, 0.572], ["O", 0.4426, 0.1378, 0.935], ["Zr", 0.1332, 0.4888, 0.7473], ["O", 0.213, 0.5797, 0.9594], ["O", 0.9302, 0.3782, 0.7434], ["O", 0.3291, 0.3819, 0.9646], ["Zr", 0.2785, 0.8817, 0.8221], ["Y", 0.5926, 0.6362, 0.5692], ["O", 0.3433, 0.955, 0.7641], ["O", 0.7123, 0.4874, 0.6708], ["O", 0.5455, 0.6348, 0.6472], ["Zr", 0.2852, 0.9275, 0.6978], ["O", 0.366, 0.7531, 0.7041], ["O", 0.0189, 0.491, 0.9142], ["Zr", 0.2335, 0.7346, 0.9303], ["O", 0.2973, 0.2865, 0.6055], ["Zr", 0.8519, 0.9769, 0.6798], ["Zr", 0.3822, 0.3913, 0.5476], ["O", 0.3762, 0.3381, 0.8215], ["O", 0.1567, 0.7062, 0.8624], ["O", 0.5278, 0.6382, 0.9656], ["Zr", 0.447, 0.6411, 0.7497], ["O", 0.0115, 0.2973, 0.6575], ["Zr", 0.7191, 0.6762, 0.6732], ["Zr", 0.7093, 0.8434, 0.7609], ["O", 0.2668, 0.8491, 0.6347], ["O", 0.0405, 0.2418, 0.5699], ["O", 0.3916, 0.7395, 0.809], ["O", 0.2859, 0.5522, 0.7734], ["O", 0.0468, 0.6179, 0.7859], ["O", 0.4418, 0.7488, 0.584], ["Zr", 0.4014, 0.1522, 0.6287], ["Zr", 0.0211, 0.841, 0.8705], ["Y", 0.8242, 0.3176, 0.6819], ["Zr", 0.4663, 0.0711, 0.8041], ["Zr", 0.5711, 0.0293, 0.9085], ["O", 0.5622, 0.3245, 0.9406], ["O", 0.2985, 0.0426, 0.5842], ["O", 0.0016, 0.0027, 0.905], ["O", 0.5164, 0.4385, 0.5919], ["Y", 0.0656, 0.7637, 0.6424], ["O", 0.8878, 0.9053, 0.7446], ["Zr", 0.3515, 0.5555, 0.8405], ["Zr", 0.9184, 0.3566, 0.5677], ["O", 0.057, 0.7795, 0.939], ["Zr", 0.4313, 0.2837, 0.8919], ["O", 0.8768, 0.3497, 0.9872], ["O", 0.8249, 0.6939, 0.7709], ["O", 0.8761, 0.1517, 0.7982], ["O", 0.6057, 0.0012, 0.764], ["O", 0.8876, 0.879, 0.4989], ["Zr", 0.0959, 0.6012, 0.5525], ["Zr", 0.3597, 0.6843, 0.6409], ["Y", 0.1774, 0.4354, 0.6345], ["O", 0.8891, 0.4756, 0.8401], ["O", 0.9715, 0.0914, 0.7112], ["O", 0.9167, 0.6951, 0.8598], ["O", 0.8989, 0.7144, 0.6843], ["O", 0.7278, 0.0295, 0.8837], ["O", 0.0124, 0.4898, 0.5983], ["Zr", 0.112, 0.2023, 0.698], ["O", 0.4992, 0.4718, 0.7275], ["Zr", 0.5857, 0.1305, 0.711], ["O", 0.2333, 0.7752, 0.5259], ["O", 0.5286, 0.1642, 0.5839], ["O", 0.6436, 0.0891, 0.9699], ["Zr", 0.9998, 0.034, 0.7775], ["O", 0.1897, 0.064, 0.9659], ["Zr", 0.7694, 0.6164, 0.8292], ["O", 0.0698, 0.1521, 0.8479], ["O", 0.3537, 0.5108, 0.6573], ["Zr", 0.9917, 0.7367, 0.7411], ["Zr", 0.1684, 0.0802, 0.9039], ["Zr", 0.1739, 0.1426, 0.5533], ["O", 0.6098, 0.7062, 0.7339], ["O", 0.2737, 0.2419, 0.5176], ["O", 0.7577, 0.4909, 0.9435], ["O", 0.2982, 0.0796, 0.8344], ["O", 0.2469, 0.2551, 0.8919], ["O", 0.1958, 0.3605, 0.7072], ["Zr", 0.6971, 0.1609, 0.5647], ["Zr", 0.5429, 0.3767, 0.7799], ["O", 0.7445, 0.1222, 0.679], ["Zr", 0.5331, 0.7654, 0.8689], ["O", 0.7443, 0.7246, 0.6103], ["O", 0.9307, 0.9117, 0.6272], ["O", 0.696, 0.4451, 0.8067], ["O", 0.5352, 0.1701, 0.8551], ["Zr", 0.1781, 0.3991, 0.932], ["O", 0.7861, 0.2836, 0.6063], ["O", 0.6453, 0.6212, 0.8804], ["O", 0.6607, 0.7795, 0.8214], ["O", 0.4452, 0.9431, 0.5143], ["O", 0.9686, 0.4747, 0.5173], ["O", 0.5562, 0.8542, 0.9284], ["O", 0.0897, 0.037, 0.5137], ["O", 0.7979, 0.272, 0.5217], ["O", 0.1924, 0.6376, 0.6133], ["O", 0.3799, 0.6869, 0.8903], ["Zr", 0.3413, 0.8773, 0.5589], ["O", 0.6929, 0.2849, 0.747], ["O", 0.4772, 0.9346, 0.8522], ["O", 0.0433, 0.2672, 0.9421], ["O", 0.459, 0.4616, 0.8853], ["O", 0.7611, 0.0028, 0.5726], ["O", 0.1092, 0.8861, 0.8026], ["O", 0.3421, 0.8362, 0.9716], ["O", 0.1167, 0.6172, 0.4836], ["Zr", 0.5833, 0.5096, 0.9306], ["O", 0.4589, 0.0331, 0.678], ["Zr", 0.8368, 0.332, 0.7951], ["Zr", 0.0523, 0.5536, 0.8495], ["Zr", 0.5285, 0.4458, 0.6579], ["O", 0.0975, 0.6139, 0.7018], ["O", 0.8537, 0.8929, 0.9763], ["O", 0.5161, 0.2629, 0.6687], ["Zr", 0.203, 0.2467, 0.8191], ["Zr", 0.8377, 0.8384, 0.5682], ["O", 0.1404, 0.1557, 0.7645], ["O", 0.7137, 0.8673, 0.6912], ["O", 0.5038, 0.5489, 0.8057], ["O", 0.9113, 0.9434, 0.8303], ["O", 0.1171, 0.8613, 0.7089], ["O", 0.2441, 0.4832, 0.5567], ["O", 0.2131, 0.9088, 0.8868], ["Zr", 0.8854, 0.382, 0.92], ["O", 0.6298, 0.1271, 0.4967], ["Zr", 0.881, 0.0942, 0.8671], ["O", 0.5036, 0.5395, 0.5175], ["O", 0.393, 0.38, 0.4779], ["O", 0.2139, 0.4818, 0.8738]]}, "structure_after_r2scan": {"lattice_angstrom": [[11.347, 0.0, 0.0], [0.0, 11.347, 0.0], [0.0, 0.0, 30.297]], "sites_fractional": [["Al", 0.9924, 0.9775, 0.477], ["Ga", 0.2816, 0.2733, 0.4578], ["Al", 0.011, 0.5154, 0.4651], ["Ga", 0.2207, 0.735, 0.467], ["Al", 0.524, 0.0245, 0.4771], ["Ga", 0.7358, 0.2308, 0.4676], ["Al", 0.4856, 0.4966, 0.4642], ["Ga", 0.7724, 0.7801, 0.4714], ["As", 0.1229, 0.3746, 0.4204], ["As", 0.387, 0.1192, 0.4217], ["As", 0.1189, 0.8782, 0.422], ["As", 0.3727, 0.6365, 0.4215], ["As", 0.6303, 0.3783, 0.4227], ["As", 0.8817, 0.1189, 0.4262], ["As", 0.6274, 0.8844, 0.4261], ["As", 0.8704, 0.6312, 0.423], ["Al", 0.9976, 0.2462, 0.3754], ["Ga", 0.2512, 0.0, 0.3754], ["Al", 0.999, 0.7504, 0.3746], ["Ga", 0.2513, 0.5035, 0.3743], ["Al", 0.504, 0.2522, 0.3747], ["Ga", 0.753, 0.0016, 0.376], ["Al", 0.5046, 0.7571, 0.3761], ["Ga", 0.7516, 0.5022, 0.3746], ["As", 0.1246, 0.125, 0.3277], ["As", 0.3754, 0.375, 0.3277], ["As", 0.1246, 0.625, 0.3277], ["As", 0.3754, 0.875, 0.3277], ["As", 0.6246, 0.125, 0.3277], ["As", 0.8754, 0.375, 0.3277], ["As", 0.6246, 0.625, 0.3277], ["As", 0.8754, 0.875, 0.3277], ["Al", 0.0, 0.0, 0.2809], ["Ga", 0.25, 0.25, 0.2809], ["Al", 0.0, 0.5, 0.2809], ["Ga", 0.25, 0.75, 0.2809], ["Al", 0.5, 0.0, 0.2809], ["Ga", 0.75, 0.25, 0.2809], ["Al", 0.5, 0.5, 0.2809], ["Ga", 0.75, 0.75, 0.2809], ["As", 0.1246, 0.375, 0.2341], ["As", 0.3754, 0.125, 0.2341], ["As", 0.1246, 0.875, 0.2341], ["As", 0.3754, 0.625, 0.2341], ["As", 0.6246, 0.375, 0.2341], ["As", 0.8754, 0.125, 0.2341], ["As", 0.6246, 0.875, 0.2341], ["As", 0.8754, 0.625, 0.2341], ["Al", 0.0, 0.25, 0.1873], ["Ga", 0.25, 0.0, 0.1873], ["Al", 0.0, 0.75, 0.1873], ["Ga", 0.25, 0.5, 0.1873], ["Al", 0.5, 0.25, 0.1873], ["Ga", 0.75, 0.0, 0.1873], ["Al", 0.5, 0.75, 0.1873], ["Ga", 0.75, 0.5, 0.1873], ["As", 0.1246, 0.125, 0.1405], ["As", 0.3754, 0.375, 0.1405], ["As", 0.1246, 0.625, 0.1405], ["As", 0.3754, 0.875, 0.1405], ["As", 0.6246, 0.125, 0.1405], ["As", 0.8754, 0.375, 0.1405], ["As", 0.6246, 0.625, 0.1405], ["As", 0.8754, 0.875, 0.1405], ["Al", 0.0021, 0.9978, 0.0936], ["Ga", 0.2558, 0.2445, 0.0914], ["Al", 0.0004, 0.5041, 0.0914], ["Ga", 0.2494, 0.7442, 0.094], ["Al", 0.5002, 0.9997, 0.0931], ["Ga", 0.7497, 0.2505, 0.093], ["Al", 0.502, 0.4977, 0.0932], ["Ga", 0.7475, 0.7475, 0.0905], ["As", 0.129, 0.3757, 0.0447], ["As", 0.3896, 0.1257, 0.0429], ["As", 0.1156, 0.8643, 0.0467], ["As", 0.3931, 0.6404, 0.0494], ["As", 0.6131, 0.3608, 0.0438], ["As", 0.8791, 0.1237, 0.047], ["As", 0.61, 0.8684, 0.0443], ["As", 0.8838, 0.6358, 0.0406], ["Al", 0.9875, 0.2606, 0.9997], ["Ga", 0.2629, 0.9776, 0.0076], ["Al", 0.9636, 0.8061, 0.9889], ["Ga", 0.2831, 0.501, 0.0082], ["Al", 0.5301, 0.2114, 0.9819], ["Ga", 0.7456, 0.9956, 0.0052], ["Al", 0.4849, 0.7864, 0.9817], ["Ga", 0.7695, 0.4751, 0.0099], ["O", 0.8232, 0.2708, 0.8741], ["O", 0.0932, 0.3978, 0.8088], ["O", 0.2256, 0.0993, 0.673], ["O", 0.4704, 0.2096, 0.7623], ["O", 0.719, 0.7403, 0.5279], ["O", 0.9868, 0.7403, 0.574], ["O", 0.4331, 0.1454, 0.938], ["Zr", 0.1214, 0.494, 0.7488], ["O", 0.2036, 0.5835, 0.9607], ["O", 0.919, 0.3849, 0.7447], ["O", 0.3203, 0.3851, 0.9626], ["Zr", 0.2665, 0.8871, 0.8229], ["Y", 0.5875, 0.6411, 0.5701], ["O", 0.333, 0.9582, 0.7652], ["O", 0.7035, 0.4933, 0.6725], ["O", 0.5379, 0.6416, 0.6489], ["Zr", 0.2765, 0.9326, 0.6989], ["O", 0.3567, 0.7574, 0.7055], ["O", 0.009, 0.4931, 0.9156], ["Zr", 0.2229, 0.7382, 0.9315], ["O", 0.2925, 0.2907, 0.6069], ["Zr", 0.8434, 0.9829, 0.6808], ["Zr", 0.3788, 0.396, 0.5482], ["O", 0.363, 0.3409, 0.8233], ["O", 0.1452, 0.7086, 0.8641], ["O", 0.5203, 0.6416, 0.9663], ["Zr", 0.4369, 0.6479, 0.7515], ["O", 0.0013, 0.3018, 0.6585], ["Zr", 0.7098, 0.6829, 0.6749], ["Zr", 0.7003, 0.8501, 0.7628], ["O", 0.2599, 0.8534, 0.6361], ["O", 0.0381, 0.2463, 0.5713], ["O", 0.3793, 0.7434, 0.8101], ["O", 0.2737, 0.5558, 0.7751], ["O", 0.0324, 0.6211, 0.7877], ["O", 0.4343, 0.7518, 0.5847], ["Zr", 0.3959, 0.157, 0.6304], ["Zr", 0.009, 0.8442, 0.8716], ["Y", 0.8148, 0.323, 0.6826], ["Zr", 0.4558, 0.0756, 0.806], ["Zr", 0.5586, 0.0347, 0.9106], ["O", 0.5541, 0.3293, 0.9416], ["O", 0.2967, 0.0469, 0.5856], ["O", 0.9856, 0.0065, 0.9066], ["O", 0.5093, 0.4438, 0.5939], ["Y", 0.0582, 0.7668, 0.6444], ["O", 0.8784, 0.9134, 0.7458], ["Zr", 0.3401, 0.5591, 0.8417], ["Zr", 0.9148, 0.3599, 0.5687], ["O", 0.0469, 0.7833, 0.9398], ["Zr", 0.4178, 0.2894, 0.8947], ["O", 0.8685, 0.3541, 0.9875], ["O", 0.8157, 0.7029, 0.7733], ["O", 0.8626, 0.1559, 0.7988], ["O", 0.5968, 0.0078, 0.7659], ["O", 0.886, 0.8824, 0.5007], ["Zr", 0.0918, 0.6048, 0.5535], ["Zr", 0.3526, 0.6897, 0.6418], ["Y", 0.1729, 0.4388, 0.6351], ["O", 0.8765, 0.4783, 0.8434], ["O", 0.9628, 0.0975, 0.7126], ["O", 0.9052, 0.6984, 0.8619], ["O", 0.8897, 0.7195, 0.6868], ["O", 0.7135, 0.031, 0.8841], ["O", 0.0085, 0.4932, 0.5994], ["Zr", 0.1029, 0.2068, 0.6984], ["O", 0.4897, 0.4787, 0.7291], ["Zr", 0.578, 0.1371, 0.7133], ["O", 0.2276, 0.7773, 0.5272], ["O", 0.5247, 0.1681, 0.5863], ["O", 0.636, 0.0935, 0.9707], ["Zr", 0.9905, 0.0414, 0.7792], ["O", 0.1823, 0.0659, 0.9668], ["Zr", 0.7578, 0.6224, 0.8308], ["O", 0.0569, 0.1494, 0.8464], ["O", 0.3465, 0.5168, 0.6591], ["Zr", 0.983, 0.7441, 0.7433], ["Zr", 0.1515, 0.084, 0.9059], ["Zr", 0.1712, 0.1466, 0.5547], ["O", 0.5995, 0.7129, 0.7359], ["O", 0.2717, 0.2451, 0.519], ["O", 0.7484, 0.496, 0.9443], ["O", 0.2865, 0.0825, 0.8342], ["O", 0.2323, 0.2562, 0.8925], ["O", 0.1834, 0.3674, 0.7079], ["Zr", 0.6924, 0.1644, 0.5662], ["Zr", 0.5326, 0.3829, 0.7812], ["O", 0.7356, 0.128, 0.6805], ["Zr", 0.5221, 0.7709, 0.8708], ["O", 0.7366, 0.731, 0.6122], ["O", 0.9248, 0.9149, 0.6293], ["O", 0.6865, 0.4526, 0.8074], ["O", 0.52, 0.1728, 0.8579], ["Zr", 0.166, 0.4007, 0.9327], ["O", 0.7803, 0.2901, 0.6073], ["O", 0.6351, 0.627, 0.8815], ["O", 0.6477, 0.7839, 0.8224], ["O", 0.4419, 0.9444, 0.5151], ["O", 0.9657, 0.4779, 0.5183], ["O", 0.5442, 0.8588, 0.9304], ["O", 0.0897, 0.0387, 0.5154], ["O", 0.7936, 0.2746, 0.5232], ["O", 0.1854, 0.6414, 0.6153], ["O", 0.3693, 0.6908, 0.8917], ["Zr", 0.3358, 0.8814, 0.5592], ["O", 0.6834, 0.2904, 0.7487], ["O", 0.4644, 0.9384, 0.8538], ["O", 0.0316, 0.2667, 0.942], ["O", 0.4505, 0.4655, 0.8859], ["O", 0.7565, 0.0065, 0.5754], ["O", 0.0965, 0.8871, 0.8033], ["O", 0.3326, 0.8385, 0.9728], ["O", 0.1141, 0.6181, 0.4846], ["Zr", 0.574, 0.5135, 0.9313], ["O", 0.4508, 0.0401, 0.6803], ["Zr", 0.8265, 0.3375, 0.7962], ["Zr", 0.0409, 0.5568, 0.8511], ["Zr", 0.5211, 0.4522, 0.6596], ["O", 0.0883, 0.6221, 0.7045], ["O", 0.8457, 0.8935, 0.9778], ["O", 0.509, 0.2694, 0.6709], ["Zr", 0.1919, 0.2499, 0.82], ["Zr", 0.8333, 0.8418, 0.5695], ["O", 0.132, 0.1618, 0.7648], ["O", 0.7054, 0.873, 0.6932], ["O", 0.4921, 0.5525, 0.8071], ["O", 0.8989, 0.9459, 0.8311], ["O", 0.1089, 0.8685, 0.7102], ["O", 0.2406, 0.4882, 0.558], ["O", 0.1991, 0.9142, 0.8874], ["Zr", 0.8733, 0.3859, 0.9201], ["O", 0.626, 0.1291, 0.4984], ["Zr", 0.8664, 0.0958, 0.8675], ["O", 0.5027, 0.5388, 0.5186], ["O", 0.3893, 0.3839, 0.4788], ["O", 0.2033, 0.4844, 0.8748]]}, "definitions": "The barrier for holes is the channel's valence edge less the insulator's, and that for electrons is the insulator's conduction edge less the channel's. By our own rule, the glass's valence edge passes over one filled level for every 20 anions, which in oxides usually puts it 0.2 to 0.7 eV under the highest, and with nitrogen can put it further. Its conduction edge passes over up to as many empty levels that are spread over fewer than ten atoms.", "run_times": ["r²SCAN and HSE06 on the channel's crystal in our DFT code (8 atoms): 41 s on 16 vCPUs (AMD EPYC).", "melt, quench and vibrations of the glass with PET-MAD, 6 runs (103 atoms): 875 to 2,463 s each on 4 vCPUs (AMD EPYC, Intel Xeon).", "r²SCAN relaxation of the glass in our DFT code, 6 runs (103 atoms): 186 to 377 s each on 16 vCPUs (AMD EPYC).", "levels of the glass in our DFT code, once with HSE06 and twice with dielectric-dependent PBE0, 6 runs (103 atoms): 260 to 349 s each on 16 vCPUs (AMD EPYC, Intel Xeon).", "melt and quench of the insulator on the channel with PET-MAD, 10 runs (224 atoms): 934 to 1,354 s each on 16 vCPUs (AMD EPYC, Intel Xeon).", "r²SCAN relaxation of the stack in our DFT code, 10 runs (224 atoms): 198 to 638 s each on 16 vCPUs (AMD EPYC, Intel Xeon)."]}